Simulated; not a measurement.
{"formula": "YZr2Ru3", "space_group": "P4/mmm", "property": "Mössbauer parameters", "of": {"nucleus": "99Ru"}, "method": {"name": "r²SCAN", "program": "dft", "known_error": "In our tests its isomer shifts missed 11 measured ones by 0.06 mm/s on average, of a range of 1.9."}, "notes": ["The parameters are for atoms at rest. Velocities are for the γ ray of 89.4 keV. The coupling is eQVzz, for the excited level's tabulated quadrupole moment Q of +231 mb (Stone, IAEA, INDC(NDS)-0833, 2021). A site's number counts its element's sites in the structure's order.", "The isomer shift is against Ru metal, from the density at the nucleus by a straight line that is fitted to the measured shifts of 11 sites. Four of those are complex ions, which we calculated in salts of our own choice. We haven't compared this nucleus's calculated couplings with measured ones."], "structure": {"cell": {"a": 3.291, "c": 10.005}, "sites": [["Y", "1a", 0, 0, 0], ["Zr", "2g", 0, 0, 0.3356], ["Ru", "1d", 0.5, 0.5, 0.5], ["Ru", "2h", 0.5, 0.5, 0.184]], "relaxed_in": "r²SCAN", "starting_structure": "a calculated one from the Open Quantum Materials Database"}, "values": {"sites": {"Ru1": {"isomer_shift_mm_per_s": -0.1, "quadrupole_coupling_mm_per_s": -0.14, "Vzz_1e21_V_per_m2": -1.76, "asymmetry": 0, "Vzz_axis": "along c (towards a neighbouring Ru)"}, "Ru2": {"isomer_shift_mm_per_s": -0.08, "quadrupole_coupling_mm_per_s": 0.13, "Vzz_1e21_V_per_m2": 1.73, "asymmetry": 0, "Vzz_axis": "along c"}}, "mean_isomer_shift_mm_per_s": -0.09}, "ground_state": {"method": "r²SCAN", "program": "dft", "energy_above_hull_meV_per_atom": 0, "magnetic_order": "none"}, "notes_on_the_results": {"notes": ["At Ru2, a coarser mesh of k-points changes the quadrupole coupling by 0.01 mm/s.", "By Löwdin's projections, Ru1's d orbitals hold 7.44 electrons, and dxy + dx²−y² − (dxz + dyz)/2 − dz² is −0.01, with z along the axis of Vzz; Ru2's d orbitals hold 7.49 electrons, and dxy + dx²−y² − (dxz + dyz)/2 − dz² is −0.01, with z along the axis of Vzz. These counts move charge from anions to cations, so they compare only between sites with like neighbours, and to about 0.03 electron. A positive imbalance makes Vzz more positive, but uneven p orbitals, which aren't counted, often outweigh it."]}, "run_times": {"this_property": ["r²SCAN single point with electric field gradients (6 atoms, 3,610 k-points): 14 s on 16 vCPUs (AMD EPYC).", "r²SCAN single point with electric field gradients (6 atoms, 1,800 k-points): 22 s on 4 vCPUs (AMD EPYC).", "r²SCAN single point (6 atoms, 864 k-points): 21 s on 4 vCPUs (AMD EPYC).", "Together these used 6.6 vCPU-minutes."]}}